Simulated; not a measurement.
{"material": "amorphous SiO₂/largely crystalline HfO₂ with an oxide layer of 75% Ho and 25% U", "family": "dipole layers between amorphous silica and largely crystalline hafnia", "design": {"dopant": "U", "codopant": "Ho", "share": 75}, "added_cations_1e14_per_cm2": {"Ho": 5.44, "U": 1.81}, "method": "Learned potentials made this structure. NEP89 quenched the two films, and PET-MAD relaxed them, and then, with every mass set to 25 u, melted the middle of the stack at 5000 K, held it at 3200 K for 4.5 ps, cooled it to 1400 K in 9 ps and then to 100 K, and relaxed it. r²SCAN in our DFT code at 500 eV (PAW, Γ point, dipole correction) then relaxed it for up to 12 steps, towards 0.12 eV/Å. Atoms tagged 0 stayed where the potentials put them, and those tagged 2 moved as one body. The undoped stacks' and crystalline oxides' values were calculated beforehand in our DFT code, with the same PAW files. A threshold shift is the vacuum step of a blank, which is the same stack with a layer of HfO₂, less this stack's. The learned potential is poor for open 4f shells, so it melted Y in place of Ho, and only the DFT relaxation tells the two apart. There Ho is trivalent, with its 4f electrons held in the core, so their levels are left out of the gap.", "check_against_measurements": "This method missed its check: for six elements, differences between mean shifts were 0.32 V off, where 0.25 was allowed and predicting no change gives 0.44. That supports a large change's direction, and not its size. The other quantities are unchecked. No measured shift was compared for Ho. No measured shift was compared for U.", "limits": "There is no silicon channel, gate metal or fixed charge, and the layer was put at the interface by hand. The potentials have no explicit long-range electrostatics. PET-MAD's energies favour large dipoles more than r²SCAN's do, so it probably exaggerates differences between layers. The slab's free faces can set its gap. The melt's height is fixed by an assumed volume for each oxide, which the added thickness mostly repeats.", "note": "This is one small glass. Its step scatters from glass to glass by 0.6 to 1.2 V, depending on the layer, so only the mean of many is a prediction. A state's shares are as our DFT code divides it among the atoms, and another division would give other shares.", "caution": "Some of these results are doubtful; see the notes after them.", "zero_of_the_shifts": "The blank only adds HfO₂ to HfO₂, which should shift nothing, yet its vacuum step lies 0.26 ± 0.05 V from that of the stack with no layer, for an unknown cause. So the zero of these shifts is unsure by about that much, and those from the blank were mostly more negative than the measured ones. This layer's mean shift is negative from the blank and positive from the stack with no layer, so the calculation doesn't show which way it moves a threshold.", "threshold_shift_of_all_cells_V": {"mean": -0.225, "standard_error": 0.073, "cells": 126, "mean_from_the_stack_with_no_layer": 0.042}, "r2SCAN": {"vacuum_step_hafnia_less_silica_eV": -2.147, "slab_gap_eV": 1.024, "highest_filled_state_shares": {"Si": 0.04, "O": 0.94, "Hf": 0.0, "Ho": 0.02, "U": 0.0}, "lowest_empty_state_shares": {"Si": 0.0, "O": 0.11, "Hf": 0.0, "Ho": 0.0, "U": 0.89}, "threshold_shift_V": 0.987, "largest_force_left_eV_per_angstrom": 0.114, "dopants": {"Ho": {"effective_coordination_number": 5.74, "oxygen_bond_angstrom": 2.257, "share_of_its_oxygens_on_Si": 0.57, "share_of_its_oxygens_on_Hf": 0.46}, "U": {"effective_coordination_number": 4.1, "oxygen_bond_angstrom": 1.992, "share_of_its_oxygens_on_Si": 0.42, "share_of_its_oxygens_on_Hf": 0.42}}, "Si_O_Si_bridges": 39, "oxygens_on_one_Si": 18, "O_O_bonds": 0}, "structure_from_the_learned_potentials": {"cell_angstrom": [10.5, 10.5, 30.0], "elements": "Si Si O O Si O Si O Si Si O O O O O O Si O O Si O O Si O O O O O Si O O O O Si O O Si Si O O Si O Si Si O O Si Si O O O O O O Si O O O O O O O Si O O Si O Si Si O O Si O O O O O O Hf O Hf O O O Hf O O O O O O O Hf O O Hf O O O Hf O Hf Hf Hf Hf O Hf O Hf Hf O Hf O O O O O Hf O O Hf Hf O O Hf Hf O O O O O O O O O Hf Hf O O O Hf O Hf Hf Ho Ho O O Ho O O O Ho O O O Ho U O O O U O O O Ho O", "tags": "01010000111000011101111001001111111001100001110001010110001110011110111022211112211121111122122211112122122121122121211221212111121112221121111211111111111111111111111", "positions_angstrom": [[4.026, 0.804, 6.293], [7.352, 5.237, 16.784], [7.85, 9.579, 5.447], [6.958, 7.34, 10.252], [6.425, 9.243, 6.205], [7.815, 1.216, 8.661], [9.622, 6.257, 6.122], [5.628, 2.714, 8.94], [3.749, 8.627, 9.945], [2.796, 2.41, 10.916], [0.576, 8.449, 10.738], [0.784, 2.546, 5.602], [5.471, 4.987, 5.653], [0.204, 5.222, 5.422], [9.85, 6.064, 7.741], [4.684, 7.687, 8.921], [6.927, 2.078, 9.686], [3.895, 1.273, 11.142], [6.724, 6.075, 7.714], [5.977, 6.666, 9.134], [10.218, 4.331, 9.757], [3.487, 3.702, 10.232], [9.864, 6.077, 12.613], [9.876, 7.841, 5.775], [8.093, 5.905, 5.613], [4.878, 9.443, 10.801], [2.8, 4.302, 5.541], [1.184, 4.244, 7.615], [7.315, 7.581, 11.845], [6.465, 1.145, 10.94], [1.437, 6.276, 9.393], [1.86, 1.736, 9.721], [6.533, 5.478, 18.13], [4.694, 4.027, 9.228], [5.487, 5.28, 9.841], [3.598, 0.368, 7.826], [8.024, 10.09, 8.57], [1.452, 7.144, 10.789], [0.839, 6.128, 11.956], [4.524, 2.376, 6.137], [1.084, 0.961, 5.905], [5.212, 10.276, 5.821], [9.383, 9.387, 6.017], [9.392, 2.149, 13.256], [8.976, 7.293, 11.979], [0.486, 8.42, 13.888], [1.238, 4.073, 6.003], [2.177, 0.593, 8.615], [4.113, 4.438, 7.794], [5.82, 9.733, 15.435], [6.049, 7.687, 5.806], [2.542, 9.637, 9.435], [2.629, 0.649, 5.425], [8.414, 9.677, 10.044], [9.256, 3.689, 10.859], [6.734, 9.429, 7.807], [9.28, 9.691, 7.622], [1.032, 0.646, 7.493], [7.809, 3.322, 10.248], [2.218, 2.836, 12.338], [3.019, 7.556, 10.948], [10.432, 10.447, 5.324], [4.257, 4.004, 6.237], [7.82, 2.495, 13.548], [1.896, 4.956, 14.372], [5.15, 0.367, 11.504], [10.397, 2.821, 14.341], [0.467, 5.274, 8.635], [1.658, 9.22, 14.657], [7.417, 9.081, 12.51], [1.974, 0.308, 14.342], [6.55, 6.152, 6.12], [5.456, 9.741, 23.864], [7.922, 8.321, 22.522], [2.907, 9.864, 23.977], [1.163, 4.753, 18.179], [7.356, 3.633, 16.502], [0.118, 1.228, 21.916], [2.382, 2.979, 18.277], [10.43, 9.892, 24.02], [9.758, 1.318, 23.668], [6.534, 0.892, 18.021], [0.126, 8.155, 21.891], [4.284, 6.724, 19.547], [9.525, 4.655, 23.535], [3.738, 4.374, 18.797], [8.328, 8.702, 15.631], [0.193, 4.693, 21.881], [8.458, 0.739, 16.29], [9.501, 8.568, 18.047], [3.018, 6.522, 23.905], [7.946, 4.47, 22.351], [2.679, 10.117, 18.499], [0.522, 2.981, 23.814], [8.391, 6.347, 23.995], [6.678, 9.926, 22.294], [8.945, 0.551, 18.904], [6.368, 8.394, 17.836], [5.356, 4.872, 21.858], [0.189, 8.02, 19.673], [5.486, 1.265, 22.059], [5.66, 8.161, 19.733], [4.161, 8.204, 23.416], [1.851, 2.977, 22.288], [4.067, 0.057, 14.886], [2.674, 8.231, 22.002], [1.563, 9.927, 22.371], [3.652, 1.593, 19.035], [4.213, 1.018, 23.668], [5.483, 1.125, 19.702], [6.739, 6.55, 20.481], [9.583, 7.996, 23.572], [0.331, 6.407, 23.876], [5.357, 8.324, 21.798], [2.752, 4.769, 22.061], [1.035, 9.994, 20.255], [5.739, 1.708, 24.676], [10.49, 1.34, 19.802], [6.758, 9.981, 20.285], [8.609, 2.927, 24.376], [6.887, 6.296, 22.478], [5.531, 4.91, 19.74], [7.997, 0.837, 22.947], [9.249, 3.088, 19.565], [4.281, 4.905, 23.57], [2.727, 6.27, 18.341], [3.493, 10.371, 16.795], [9.679, 5.962, 14.225], [9.441, 6.445, 19.751], [3.437, 2.982, 23.739], [9.808, 2.383, 11.671], [1.424, 6.382, 20.225], [9.893, 2.788, 17.072], [5.51, 6.734, 23.852], [2.691, 1.113, 22.147], [1.644, 6.431, 22.307], [8.107, 2.344, 17.854], [1.22, 1.125, 18.182], [5.969, 4.26, 24.356], [0.824, 9.422, 16.107], [7.845, 9.793, 17.594], [1.878, 8.201, 18.498], [10.394, 4.772, 19.825], [6.798, 2.774, 23.437], [0.288, 1.163, 15.881], [5.233, 7.633, 15.897], [1.373, 2.953, 20.18], [6.556, 6.525, 12.757], [0.157, 4.467, 15.893], [5.259, 0.275, 13.114], [4.737, 4.34, 13.523], [9.5, 0.523, 13.497], [6.854, 4.64, 13.651], [4.234, 2.096, 14.84], [3.699, 6.486, 16.727], [8.912, 5.766, 16.806], [9.633, 9.499, 11.739], [3.082, 3.543, 14.273], [6.625, 5.939, 15.507], [3.201, 8.648, 14.684], [2.017, 2.963, 16.264], [9.903, 7.671, 15.906], [8.986, 4.759, 12.089], [0.884, 6.668, 16.372], [6.274, 2.992, 19.626], [7.311, 0.14, 14.109], [4.287, 9.717, 19.599]]}, "structure_after_r2SCAN": {"cell_angstrom": [10.5, 10.5, 30.0], "elements": "Si Si O O Si O Si O Si Si O O O O O O Si O O Si O O Si O O O O O Si O O O O Si O O Si Si O O Si O Si Si O O Si Si O O O O O O Si O O O O O O O Si O O Si O Si Si O O Si O O O O O O Hf O Hf O O O Hf O O O O O O O Hf O O Hf O O O Hf O Hf Hf Hf Hf O Hf O Hf Hf O Hf O O O O O Hf O O Hf Hf O O Hf Hf O O O O O O O O O Hf Hf O O O Hf O Hf Hf Ho Ho O O Ho O O O Ho O O O Ho U O O O U O O O Ho O", "tags": "01010000111000011101111001001111111001100001110001010110001110011110111022211112211121111122122211112122122121122121211221212111121112221121111211111111111111111111111", "positions_angstrom": [[4.026, 0.804, 6.293], [7.068, 5.064, 16.527], [7.85, 9.579, 5.447], [6.906, 7.348, 10.169], [6.425, 9.243, 6.205], [7.815, 1.216, 8.661], [9.622, 6.257, 6.122], [5.628, 2.714, 8.94], [3.709, 8.6, 9.876], [2.742, 2.422, 10.863], [0.595, 8.444, 10.765], [0.784, 2.546, 5.602], [5.471, 4.987, 5.653], [0.204, 5.222, 5.422], [9.85, 6.064, 7.741], [4.619, 7.646, 8.852], [6.912, 2.066, 9.669], [3.823, 1.289, 11.175], [6.724, 6.075, 7.714], [5.926, 6.648, 9.082], [10.225, 4.3, 9.731], [3.483, 3.7, 10.232], [9.83, 5.992, 12.516], [9.876, 7.841, 5.775], [8.093, 5.905, 5.613], [4.846, 9.455, 10.671], [2.8, 4.302, 5.541], [1.184, 4.244, 7.615], [7.261, 7.448, 11.754], [6.412, 1.135, 10.914], [1.44, 6.274, 9.389], [1.832, 1.75, 9.682], [6.219, 5.175, 17.868], [4.687, 4.018, 9.219], [5.464, 5.277, 9.834], [3.598, 0.368, 7.826], [8.024, 10.09, 8.57], [1.456, 7.129, 10.784], [0.831, 6.103, 11.935], [4.524, 2.376, 6.137], [1.084, 0.961, 5.905], [5.212, 10.276, 5.821], [9.383, 9.387, 6.017], [9.222, 2.042, 13.079], [8.927, 7.17, 11.841], [0.298, 8.357, 13.769], [1.238, 4.073, 6.003], [2.177, 0.593, 8.615], [4.113, 4.438, 7.794], [5.69, 9.601, 15.344], [6.049, 7.687, 5.806], [2.498, 9.62, 9.404], [2.629, 0.649, 5.425], [8.389, 9.666, 10.045], [9.24, 3.621, 10.779], [6.734, 9.429, 7.807], [9.28, 9.691, 7.622], [1.032, 0.646, 7.493], [7.764, 3.336, 10.208], [2.052, 2.839, 12.244], [3.024, 7.549, 10.937], [10.432, 10.447, 5.324], [4.257, 4.004, 6.237], [7.648, 2.371, 13.332], [1.678, 4.829, 14.343], [5.08, 0.352, 11.416], [10.197, 2.73, 14.175], [0.467, 5.274, 8.635], [1.507, 9.128, 14.522], [7.342, 8.918, 12.465], [1.819, 0.209, 14.203], [6.55, 6.152, 6.12], [4.992, 9.477, 23.551], [7.458, 8.058, 22.208], [2.442, 9.601, 23.664], [0.778, 4.508, 17.893], [7.071, 3.48, 16.111], [-0.359, 0.987, 21.597], [1.988, 2.741, 18.063], [9.965, 9.628, 23.707], [9.294, 1.054, 23.354], [6.108, 0.682, 17.693], [-0.332, 7.884, 21.578], [3.874, 6.457, 19.263], [9.061, 4.391, 23.221], [3.363, 4.136, 18.447], [8.115, 8.558, 15.331], [-0.278, 4.454, 21.564], [8.098, 0.6, 16.0], [9.135, 8.382, 17.727], [2.554, 6.258, 23.592], [7.482, 4.206, 22.037], [2.26, 9.89, 18.182], [0.057, 2.717, 23.5], [7.927, 6.084, 23.682], [6.214, 9.662, 21.981], [8.5, 0.332, 18.559], [5.992, 8.105, 17.532], [4.904, 4.589, 21.54], [-0.198, 7.78, 19.391], [5.022, 1.002, 21.745], [5.234, 7.906, 19.42], [3.697, 7.94, 23.102], [1.387, 2.713, 21.975], [3.933, -0.043, 14.752], [2.21, 7.967, 21.688], [1.098, 9.664, 22.058], [3.2, 1.35, 18.864], [3.749, 0.754, 23.355], [5.064, 0.862, 19.396], [6.313, 6.3, 20.179], [9.119, 7.733, 23.259], [-0.133, 6.144, 23.563], [4.891, 8.071, 21.481], [2.287, 4.505, 21.747], [0.571, 9.759, 19.959], [5.274, 1.444, 24.362], [10.029, 1.102, 19.48], [6.333, 9.725, 19.968], [8.144, 2.664, 24.063], [6.423, 6.032, 22.164], [5.13, 4.651, 19.429], [7.533, 0.574, 22.633], [8.796, 2.862, 19.28], [3.816, 4.641, 23.256], [2.341, 6.049, 18.022], [3.288, 10.237, 16.611], [9.602, 5.906, 14.127], [9.033, 6.229, 19.426], [2.973, 2.718, 23.425], [9.716, 2.244, 11.524], [0.997, 6.118, 19.913], [9.533, 2.59, 16.847], [5.045, 6.47, 23.538], [2.227, 0.849, 21.833], [1.18, 6.168, 21.993], [7.695, 2.148, 17.542], [0.807, 0.898, 17.886], [5.505, 3.997, 24.042], [0.698, 9.281, 15.993], [7.368, 9.601, 17.212], [1.533, 7.97, 18.294], [9.959, 4.544, 19.51], [6.334, 2.511, 23.123], [-0.046, 1.009, 15.643], [4.937, 7.452, 15.593], [0.914, 2.72, 19.889], [6.515, 6.329, 12.599], [-0.146, 4.3, 15.737], [5.164, 0.16, 13.022], [4.48, 4.286, 13.519], [9.368, 0.433, 13.422], [6.605, 4.448, 13.51], [4.06, 1.987, 14.733], [3.418, 6.352, 16.485], [8.625, 5.584, 16.596], [9.559, 9.374, 11.722], [2.828, 3.395, 14.192], [6.357, 5.819, 15.278], [3.049, 8.541, 14.498], [1.688, 2.736, 16.046], [9.675, 7.546, 15.741], [9.019, 4.637, 12.049], [0.612, 6.507, 16.299], [5.855, 2.728, 19.316], [7.171, 0.011, 13.946], [3.872, 9.461, 19.276]]}, "notes_on_the_results": {"known_limit": "Where our DFT code holds a lanthanide's 4f shell in the core, it uses pslibrary's PAW files with an added f projector. That projector was set by agreement with VASP, so a repeat in VASP isn't wholly independent. "}, "run_times": ["melt and quench of 2 cells with the learned potential PET-MAD, 64 runs (167 atoms): 2,405 to 5,706 s each on 4 vCPUs (AMD EPYC, Intel Xeon).", "r²SCAN relaxation in our DFT code, 128 runs (167 atoms): 357 to 2,439 s each on 16 vCPUs (AMD EPYC, Intel Xeon).", "HSE06 single point in our DFT code, 4 runs (167 atoms): 671 to 1,507 s each on 16 vCPUs (AMD EPYC, Intel Xeon)."]}